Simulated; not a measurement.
{"formula": "YTe2", "space_group": "C2/m", "property": "plasma frequency and Fermi velocity", "method": {"name": "r²SCAN+rVV10", "program": "The DFT code and BoltzTraP2 26.3.1", "known_error": "In our tests on 28 metals, its plasma frequencies missed the measured ones by 13% in the median and were mostly too high, most of all in the magnets Fe and FeSn, at 1.7 and 2.6 times the measured."}, "notes": ["BoltzTraP2 interpolated the bands from 6689 irreducible k-points. The sums over the Fermi surface are at 300 K, without spin–orbit coupling. The plasma frequency is Drude's, unscreened. All electrons are taken to have one mean free path λ, which isn't calculated. Correlations that make electrons heavier are left out."], "caution": "Some of these results are doubtful; see the notes after them.", "values": {"plasma_frequency_eV": 0.93, "rms_fermi_velocity_1e5_m_per_s": 3.07, "resistivity_times_mean_free_path_1e-16_ohm_m2": 188, "lowest_plasma_frequency_eV": 0.48, "highest_plasma_frequency_eV": 1.13, "resistivity_times_mean_free_path_along_best_axis_1e-16_ohm_m2": 137, "resistivity_times_mean_free_path_along_worst_axis_1e-16_ohm_m2": 531}, "structure": {"cell": {"a": 11.001, "b": 4.125, "c": 9.121, "beta": 120.07}, "sites": [["Y", "4i", 0.1658, 0, 0.1938], ["Te", "4i", 0.1375, 0, 0.5287], ["Te", "4i", 0.4144, 0, 0.113]], "relaxed_in": "r²SCAN+rVV10", "starting_structure": "a calculated one from the Alexandria database"}, "ground_state": {"method": "r²SCAN+rVV10", "program": "dft", "energy_above_hull_meV_per_atom": 47, "magnetic_order": "none"}, "notes_on_the_results": {"notes": ["The plasma frequency is 1.13 eV at 8° from a, 1.06 along b and 0.48 at 8° from the normal to the ab plane, with a root mean square of 0.93. On their own k-mesh, these sums have 0.11 states per eV and atom at the Fermi level.", "The resistivity times λ is 137 × 10⁻¹⁶ Ω m² along b, 147 at 8° from a and 531 at 8° from the normal to the ab plane, with a harmonic mean of 188.", "In this method it has few carriers, whose number rests on a slight overlap of the bands, so these figures are only rough.", "The remaining notes are on the crystal's structure and ground state.", "Another structure of this formula, one from Alexandria in space group Immm, lies 26 meV per atom below the crystal.", "The ground state's bands, in r²SCAN+rVV10, touch or overlap only slightly, and that functional can close a real gap."]}, "run_times": {"this_property": ["r²SCAN+rVV10 single point with band energies, 11 runs (6 atoms, 240 k-points): from 8 s (bands at 124 k-points) to 50 s (bands at 2,230 k-points) on 16 vCPUs, summing to 4.2 min.", "BoltzTraP2, band interpolation and Boltzmann transport, 4 runs (6 atoms): from 2 s (4 bands, 124 irreducible k-points) to 24 s (5 bands, 2,461 irreducible k-points) on 4 vCPUs (AMD EPYC), summing to 31 s.", "BoltzTraP2, band interpolation and Boltzmann transport (6 atoms, 5 bands, 6,689 irreducible k-points): 96 s on 32 vCPUs (AMD EPYC).", "Together these used 2.0 vCPU-hours."]}}